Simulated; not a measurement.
{"formula": "KCN4HO5", "space_group": "Cc", "property": "effective masses", "method": {"name": "r²SCAN without spin–orbit coupling or phonons, as the bare bands' conductivity masses, averaged over each edge's carriers at 300 K", "program": "The DFT code and BoltzTraP2 26.3.1"}, "notes": ["A carrier's mass is the harmonic mean over directions.", "The distance to the next band is the least at one k-point, among the states within 0.1 eV of the edge.", "Coordinates of k are in the reciprocal axes of the conventional cell.", "The remaining notes are on the crystal's structure and ground state.", "The gap in r²SCAN is typically 20 to 30% too narrow, by our tests."], "caution": "Some of these results are doubtful; see the notes after them.", "values": {"electron_mass_mₑ": 5.4, "electron_masses_by_direction_mₑ": {"along b": 3.6, "at 8° from the normal to the ab plane": 6.1, "at 8° from a": 9.2}, "electron_density_of_states_mass_mₑ": 7.5, "effective_density_of_conduction_states_at_300_K_per_cm3": 5.2e+20, "conduction_bottom_at": "near k = (0.02, 0, −0.3)", "distance_to_the_next_conduction_band_eV": 0.0, "hole_mass_mₑ": 10, "hole_masses_by_direction_mₑ": {"along b": 5.4, "at 14° from the normal to the bc plane": 11, "at 14° from c": 45}, "hole_density_of_states_mass_mₑ": 10, "effective_density_of_valence_states_at_300_K_per_cm3": 8.3e+20, "valence_top_at": "zone-boundary point k = (1, 0, 0)", "distance_to_the_next_valence_band_eV": 0.0}, "structure": {"cell": {"a": 13.705, "b": 6.079, "c": 9.64, "beta": 133.41}, "sites": [["K", "4a", 0, 0.0496, 0], ["C", "4a", 0.2174, 0.2149, 0.9325], ["N", "4a", 0.1828, 0.4701, 0.2699], ["N", "4a", 0.2685, 0.3968, 0.919], ["N", "4a", 0.3263, 0.1106, 0.6434], ["N", "4a", 0.3312, 0.0913, 0.0862], ["H", "4a", 0.4238, 0.124, 0.136], ["O", "4a", 0.0635, 0.4861, 0.6292], ["O", "4a", 0.1021, 0.1576, 0.843], ["O", "4a", 0.2231, 0.1712, 0.599], ["O", "4a", 0.2334, 0.2933, 0.278], ["O", "4a", 0.4315, 0.2152, 0.7423]], "relaxed_in": "r²SCAN", "starting_structure": "a calculated one from the Materials Cloud three-dimensional crystals database, as copied in the data set Massive Atomic Diversity"}, "ground_state": {"method": "r²SCAN", "program": "dft", "energy_above_hull_meV_per_atom": 408, "magnetic_order": "none"}, "notes_on_the_results": {"on_the_method": {"known_error": "We have no test on bands as narrow as its electrons' and holes', whose masses depend strongly on the functional, and whose real carriers often hop as small polarons."}}, "run_times": {"this_property": ["r²SCAN single point with band energies, 5 runs (24 atoms, 36 k-points): from 17 s (bands at 55 k-points) to 50 s (bands at 320 k-points) on 16 vCPUs (AMD EPYC), summing to 2.6 min.", "r²SCAN single point with band energies, 2 runs (24 atoms, 36 k-points): 12 s (bands at 1 k-point) and 24 s (bands at 12 k-points) on 4 vCPUs (AMD EPYC).", "BoltzTraP2, band interpolation and Boltzmann transport (24 atoms, 8 bands, 493 irreducible k-points): 24 s on 4 vCPUs (AMD EPYC).", "Together these used 45 vCPU-minutes."]}}